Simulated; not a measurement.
{"formula": "Cr2Rh5Ge", "space_group": "Pbam", "property": "magnetic ground state among collinear orders", "method": {"name": "r²SCAN", "program": "dft", "known_error": "On metals of V to Ni other than oxides and halides in our tests, it told rightly whether a magnet has a net moment or is an antiferromagnet in 82 of 96, made strong magnets' net moments 14% too large on average, and gave moments to 13 of 22 that have no magnetic order. Its competing phases and elements may have used any of our builds. Put on one zero, their energies agreed within 0.13 meV per atom in nine of ten, but about one magnetic run in fifty ended in another state."}, "notes": ["The moments are spins alone, and a site's is that within a sphere whose radius is about 0.4 of its atom's shortest bond.", "A label such as Rh1 counts that element's sites, in the structure's order.", "The polarisation is averaged over about 0.1 eV.", "Moments that are too large can reverse the polarisation's sign, as they do in iron.", "r²SCAN puts the magnetic metals Cr, Fe and Co too low in energy beside many of their compounds, so one that has been made can seem unstable, most of all where that element is among its competing phases.", "In our tests r²SCAN made most magnetic metals' net moments too large, a few by over half. A weak moment can be several times too large, and even a large one may not be real."], "caution": "Some of these results are doubtful; see the notes after them.", "structure": {"cell": {"a": 5.313, "b": 10.53, "c": 3.901}, "sites": [["Cr", "4g", 0.1913, 0.1393, 0], ["Rh", "2b", 0, 0, 0.5], ["Rh", "4g", 0.1988, 0.3882, 0], ["Rh", "4h", 0.0548, 0.7455, 0.5], ["Ge", "2d", 0, 0.5, 0.5]], "relaxed_in": "r²SCAN", "starting_structure": "a guess, made by putting other elements into another crystal's structure, and relaxing or resizing it with learned potentials"}, "values": {"magnetic_order": "ferromagnetic", "kind_of_order_is_decided_in_this_method": true, "net_moment_μB_per_formula_unit": 4.3, "magnetisation_T": 0.46, "site_moments_μB": {"Cr": 2.84, "Rh1": -0.3, "Rh2": -0.25, "Rh3": -0.43, "Ge": -0.04}, "spin_polarisation_at_fermi_level_percent": 51, "list_of_orders": [{"order": "parallel spins", "energy_meV_per_magnetic_atom": 0}, {"order": "spins opposed in all of the Cr–Cr pairs at 3.53 Å, all at 3.57 Å and all at 3.90 Å", "energy_meV_per_magnetic_atom": 47}, {"order": "spins opposed in none of the Cr–Cr pairs at 3.53 Å, all at 3.57 Å and none at 3.90 Å", "energy_meV_per_magnetic_atom": 80}, {"order": "spins opposed in all of the Cr–Cr pairs at 3.53 Å, none at 3.57 Å and all at 3.90 Å", "energy_meV_per_magnetic_atom": 129}]}, "ground_state": {"method": "r²SCAN", "program": "dft", "energy_above_hull_meV_per_atom": 7}, "notes_on_the_results": {"notes": ["By their coarse meshes of k-points, the list's energies can be several meV off.", "The opposed moments on Rh are too small to count in the order's name, and over 0.5 μB they would make it ferrimagnetic.", "This is the lowest state found from 14 collinear starts. The list's distances and energies, per Cr, are from rougher runs with fewer k-points, on the structure relaxed from parallel spins. With the two compared states relaxed and with the full k-points, the best other state lies 41 meV per Cr higher. The list leaves out further states, from +157 up."]}}